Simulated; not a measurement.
{"formula": "MgHf3Ru2", "space_group": "P4/mmm", "property": "relaxed structure and formation energy", "method": {"name": "r²SCAN", "program": "dft", "known_error": "On alloys and other crystals with few anions or none in our tests, it missed measured formation enthalpies by 0.05 eV per atom and volumes by 1.5% on average. Its competing phases and elements may have used any of our builds. Put on one zero, their energies agreed within 0.13 meV per atom in nine of ten, but about one magnetic run in fifty ended in another state."}, "notes": ["A learned potential took the relaxation's first steps, and DFT finished it. No distortion of lower symmetry was looked for, except any that an order of spins or orbitals brings, so the crystal may be unstable against one.", "The values with spin–orbit coupling rest on a further run, with no atom moved. All the others leave it out.", "The hull is built from a list of measured and predicted phases of these elements, in the same method. Most of those were relaxed by a learned potential and then loosely by DFT, which in a few left the potential's cell as it was.", "In our tests the cohesive energies of 22 transition metals missed by 0.4 eV per atom on average, and a compound carries its elements' errors in proportion.", "The states at the Fermi level are averaged over about 0.1 eV.", "A label such as Hf1 counts that element's sites, in the structure's order.", "The formation energy is relative to hcp Mg, hcp Hf and hcp Ru.", "Our list of phases has no other structure of this formula, so none was compared."], "structure": {"cell": {"a": 3.261, "c": 10.223}, "sites": [["Mg", "1a", 0, 0, 0], ["Hf", "1d", 0.5, 0.5, 0.5], ["Hf", "2h", 0.5, 0.5, 0.1875], ["Ru", "2g", 0, 0, 0.3406]], "relaxed_in": "r²SCAN", "before_relaxation": {"source": "a calculated one from the Alexandria database", "space_group": "P4/mmm", "cell": {"a": 3.272, "c": 10.269}, "sites": [["Mg", "1a", 0, 0, 0], ["Hf", "1d", 0.5, 0.5, 0.5], ["Hf", "2h", 0.5, 0.5, 0.1876], ["Ru", "2g", 0, 0, 0.3408]]}}, "values": {"formation_energy_eV_per_atom": -0.48, "energy_above_hull_meV_per_atom": 98, "cohesive_energy_eV_per_atom": 6.05, "band_gap_eV": 0.0, "states_at_fermi_level_per_eV_per_atom": 0.24, "unenhanced_sommerfeld_coefficient_mJ_per_K2_per_mol_of_atoms": 0.56, "density_g_per_cm3": 11.64, "volume_Å3_per_atom": 18.12, "magnetic_order": "none", "formation_energy_with_spin_orbit_eV_per_atom": -0.489, "band_gap_with_spin_orbit_eV": 0.0, "states_at_fermi_level_with_spin_orbit_per_eV_per_atom": 0.2, "dimensions_of_bonding": 3, "is_polar": false, "nearest_neighbours_Å": {"Hf–Ru": 2.79, "Mg–Hf": 3.0}, "neighbours": {"Mg": "8 Hf at 3.00 Å and 4 Mg at 3.26 Å", "Hf1": "8 Ru at 2.82 Å and 6 Hf (2 at 3.19 and 4 at 3.26 Å)", "Hf2": "4 Ru at 2.79 Å, 4 Mg at 3.00 Å and 5 Hf (1 at 3.19 and 4 at 3.26 Å)", "Ru": "8 Hf (4 at 2.79 and 4 at 2.82 Å) and 5 Ru at 3.26 Å"}, "shortest_distances_of_other_pairs_Å": {"Mg–Ru": 3.48}, "lowest_mixture_of_other_formulas": [{"formula": "HfRu", "space_group": "Pm-3m", "share_of_atoms": 0.667, "formation_energy_eV_per_atom": -0.864, "structure_is_from": "the Materials Project"}, {"formula": "MgHf", "space_group": "P4/nmm", "share_of_atoms": 0.333, "formation_energy_eV_per_atom": -0.007, "structure_is_from": "Alexandria"}], "energy_above_that_mixture_meV_per_atom": 98}, "notes_on_the_results": {"notes": ["No lower state came from starting with parallel spins.", "It has no gap, as the valence and conduction bands overlap, by at least 0.48 eV.", "With spin–orbit coupling it has no gap, as the valence and conduction bands overlap by at least 0.33 eV. Without it there is none, as they overlap by at least 0.48 eV. The two overlaps come from different k-points, so a change in them needn't all be the coupling's."]}, "run_times": {"relaxation_and_ground_state": ["The learned potential PET-MAD, first guess at the structure, which DFT may not use (6 atoms): 10 s on 4 vCPUs (AMD EPYC).", "r²SCAN single point, 5 runs (6 atoms): from 10 s (288 k-points, light settings) to 20 s (864 k-points) on 4 vCPUs (Intel Xeon), summing to 79 s.", "r²SCAN relaxation, 2 runs (6 atoms): 18 s (384 k-points, 3 steps) and 27 s (324 k-points, 7 steps) on 4 vCPUs (Intel Xeon).", "r²SCAN single point with band energies, 3 runs (6 atoms, 392 k-points): from 17 s (bands at 27 k-points) to 31 s (bands at 205 k-points) on 4 vCPUs (Intel Xeon), summing to 66 s.", "r²SCAN single point with band energies (6 atoms, 392 k-points, bands at 591 k-points): 10 s on 16 vCPUs (Intel Xeon).", "r²SCAN single point with density of states (6 atoms, 243 k-points, 1,944-point k-mesh for the density of states): 30 s on 4 vCPUs (Intel Xeon).", "r²SCAN+SOC single point with density of states (6 atoms, 243 k-points, 1,944-point k-mesh for the density of states): 41 s on 16 vCPUs (AMD EPYC).", "r²SCAN+SOC single point with band energies (6 atoms, 243 k-points, bands at 13 k-points): 14 s on 4 vCPUs (Intel Xeon).", "Together these used 30 vCPU-minutes."]}}